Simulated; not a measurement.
{"formula": "Ca3Pd4Bi2", "space_group": "C2/m", "property": "relaxed structure and formation energy", "method": {"name": "r²SCAN", "program": "dft", "known_error": "On compounds other than oxides and halides in our tests, it missed measured formation enthalpies by 0.06 eV per atom and volumes by 1.6% on average. Its competing phases and elements may have used any of our builds. Put on one zero, their energies agreed within 0.13 meV per atom in nine of ten, but about one magnetic run in fifty ended in another state."}, "notes": ["The values with spin–orbit coupling rest on a further run, with no atom moved. All the others leave it out. In our tests on four compounds of Pb, formation energies lay 0.12 eV per atom below measured enthalpies on average without the coupling, and 0.03 below with it.", "The hull is built from a list of measured and predicted phases of these elements, in the same method. Most of those were relaxed by a learned potential and then loosely by DFT, which in a few left the potential's cell as it was.", "In our tests the cohesive energies of 22 transition metals missed by 0.4 eV per atom on average, and a compound carries its elements' errors in proportion.", "Without spin–orbit coupling, which lowers free atoms of Tl, Pb, Bi and Po, the cohesive energy is too high.", "The states at the Fermi level are averaged over about 0.1 eV.", "A label such as Ca1 counts that element's sites, in the structure's order.", "The formation energy is relative to fcc Ca, fcc Pd (ferromagnetic in r²SCAN, unlike the real metal; the moments lower that metal by about 10 meV per Pd atom) and rhombohedral Bi.", "Our list of phases has no other structure of this formula, so none was compared."], "structure": {"cell": {"a": 10.243, "b": 4.655, "c": 8.961, "beta": 95.24}, "sites": [["Ca", "2a", 0, 0, 0], ["Ca", "4i", 0.3696, 0, 0.6104], ["Pd", "4i", 0.0803, 0, 0.626], ["Pd", "4i", 0.2661, 0, 0.912], ["Bi", "4i", 0.3299, 0, 0.2216]], "relaxed_in": "r²SCAN", "before_relaxation": {"source": "a calculated one from the Alexandria database", "space_group": "C2/m", "cell": {"a": 10.26, "b": 4.711, "c": 9.021, "beta": 95.68}, "sites": [["Ca", "2a", 0, 0, 0], ["Ca", "4i", 0.3713, 0, 0.6096], ["Pd", "4i", 0.0813, 0, 0.627], ["Pd", "4i", 0.2724, 0, 0.9126], ["Bi", "4i", 0.3248, 0, 0.2228]]}}, "values": {"formation_energy_eV_per_atom": -0.707, "energy_above_hull_meV_per_atom": 78, "cohesive_energy_eV_per_atom": 3.73, "band_gap_eV": 0.0, "states_at_fermi_level_per_eV_per_atom": 0.26, "unenhanced_sommerfeld_coefficient_mJ_per_K2_per_mol_of_atoms": 0.61, "density_g_per_cm3": 7.52, "volume_Å3_per_atom": 23.64, "magnetic_order": "none", "formation_energy_with_spin_orbit_eV_per_atom": -0.675, "band_gap_with_spin_orbit_eV": 0.0, "states_at_fermi_level_with_spin_orbit_per_eV_per_atom": 0.29, "dimensions_of_bonding": 3, "is_polar": false, "nearest_neighbours_Å": {"Pd–Pd": 2.67, "Pd–Bi": 2.76, "Ca–Pd": 2.91}, "neighbours": {"Ca1": "8 Pd (2 at 2.91, 4 at 3.38 and 2 at 3.52 Å, the nearest two 180° apart) and 6 Bi (4 at 3.61 and 2 at 3.76 Å)", "Ca2": "6 Pd at 2.98 to 3.22 Å, 4 Bi (1 at 3.30, 1 at 3.47 and 2 at 3.52 Å) and 3 Ca (1 at 3.47 and 2 at 3.80 Å)", "Pd1": "2 Pd at 2.67 and 3.05 Å, 2 Bi at 2.81 Å and 6 Ca at 2.98 to 3.52 Å", "Pd2": "3 Bi (2 at 2.76 and 1 at 2.79 Å), 3 Pd (2 at 2.85 and 1 at 3.05 Å) and 4 Ca (1 at 2.91, 1 at 2.99 and 2 at 3.38 Å)", "Bi": "5 Pd (2 at 2.76, 1 at 2.79 and 2 at 2.81 Å) and 7 Ca at 3.30 to 3.76 Å [distorted icosahedron]"}, "lowest_mixture_of_other_formulas": [{"formula": "CaPdBi", "space_group": "Pnma", "share_of_atoms": 0.667, "formation_energy_eV_per_atom": -0.82, "structure_is_from": "the Materials Project"}, {"formula": "CaPd2", "space_group": "Fd-3m", "share_of_atoms": 0.333, "formation_energy_eV_per_atom": -0.716, "structure_is_from": "the Materials Project"}], "energy_above_that_mixture_meV_per_atom": 78}, "notes_on_the_results": {"notes": ["DFT reaches this structure both by itself and after a learned potential has taken the relaxation's first steps. No distortion of lower symmetry was looked for, except any that an order of spins or orbitals brings, so the crystal may be unstable against one.", "No lower state came from starting with parallel spins.", "Its electrons could fill whole bands, but these overlap the next by at least 1.52 eV."]}, "run_times": {"relaxation_and_ground_state": ["The learned potential PET-MAD, first guess at the structure, which DFT may not use (9 atoms): 17 s on 4 vCPUs (AMD EPYC).", "r²SCAN single point, 3 runs (9 atoms): from 11 s to 18 s (both of those: 50 k-points, spin-polarised) on 4 vCPUs (AMD EPYC), summing to 41 s.", "r²SCAN single point, 3 runs (9 atoms): from 8 s (160 k-points, spin-polarised, light settings) to 14 s (450 k-points) on 16 vCPUs (AMD EPYC), summing to 31 s.", "r²SCAN relaxation, 2 runs (9 atoms): 9 s (72 k-points, 4 steps) and 20 s (200 k-points, 7 steps) on 16 vCPUs (AMD EPYC).", "r²SCAN single point with band energies (9 atoms, 243 k-points, bands at 287 k-points): 14 s on 16 vCPUs (AMD EPYC).", "r²SCAN single point with density of states (9 atoms, 98 k-points, 784-point k-mesh for the density of states): 16 s on 16 vCPUs (AMD EPYC).", "r²SCAN+SOC single point with density of states (9 atoms, 98 k-points, 784-point k-mesh for the density of states): 39 s on 16 vCPUs (AMD EPYC).", "Together these used 38 vCPU-minutes."]}}